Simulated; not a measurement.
{"formula": "Rb4PaU3S12", "space_group": "Im-3m", "property": "refractive index and optical absorption", "method": {"name": "r²SCAN+rVV10 by independent particles, moved to HSE06's gap, without excitons, local fields, phonons or spin–orbit coupling", "program": "dft", "known_error": "We have no test on magnets, and in our tests on 54 other crystals with direct gaps over 1.2 eV, it missed the refractive index measured below the gap by 3% on average."}, "notes": ["Spin–orbit coupling, which is left out, splits a partly filled f shell, and may change the gap and this spectrum markedly.", "The onsets share the error of HSE06's gap. We have no test on such magnets, and in our tests on four magnetic dioxides of actinides HSE06 missed the measured gap by 0.3 eV on average.", "The remaining notes are on the crystal's structure and ground state.", "Few compounds of Pa have been made, so a missing competing phase is likelier than usual.", "A partly filled 5f shell has several states in r²SCAN, and a calculation can end in one that is up to 0.1 eV per atom above the lowest, with another gap and another ranking of the magnetic orders.", "The ground state's moments on uranium are the spins alone, without the orbital moments that spin–orbit coupling brings. The real moments on uranium, and their order, may be quite different, or they may vanish.", "r²SCAN puts the filled 5f levels of uranium too high and the empty ones too low, so the real gap may be much wider than r²SCAN's.", "The ground state's band edges weren't searched for again with spin–orbit coupling, so its gap with that may be too wide. The ground state's two gaps alone don't show whether spin–orbit coupling has inverted the bands.", "With spin–orbit coupling a gap in r²SCAN+rVV10 is usually too narrow, unless the bands are inverted, so it needn't be nearer the real one than the gap without.", "r²SCAN+rVV10 can choose the wrong magnetic order, or give one to a crystal that really has none."], "caution": "Some of these results are doubtful; see the notes after them.", "structure": {"cell": {"a": 10.399}, "sites": [["Rb", "8c", 0.25, 0.25, 0.25], ["Pa", "2a", 0, 0, 0], ["U", "6b", 0, 0.5, 0.5], ["S", "12d", 0.25, 0, 0.5], ["S", "12e", 0.2511, 0, 0]], "relaxed_in": "r²SCAN+rVV10", "starting_structure": "a calculated one from the Alexandria database"}, "values": {"refractive_index_at_long_wavelengths": 2.75, "electronic_permittivity": 7.59, "refractive_index_at_589_nm": 2.95, "abbe_number": null, "onset_of_direct_absorption_at_1_per_μm_eV": 1.64, "onset_above_band_gap_eV": 0.0, "onset_of_direct_absorption_at_10_per_μm_eV": 1.74, "direct_absorption_at_589_nm_per_μm": 27, "efficiency_of_an_ideal_solar_cell_0.5_μm_thick_by_direct_absorption_percent": 30.0}, "ground_state": {"method": "r²SCAN+rVV10", "program": "dft", "energy_above_hull_meV_per_atom": 1, "magnetic_order": "antiferromagnetic", "kind_of_order_is_decided_in_this_method": false}, "notes_on_the_results": {"notes": ["Every transition is moved up by 0.60 eV, which makes the least direct gap 1.64 eV, as in HSE06. That is also its band gap. The calculated cell, of 40 atoms, is nearly 8 copies of a smaller one, whose bands it folds together, so the least direct gap here may be an indirect gap of that smaller cell.", "The transition across r²SCAN+rVV10's least direct gap is weak: its Kane energy 2|p|²/m is 0.80 eV, as a mean over polarisations. Several states lie at each end, and the Kane energy is summed over those at one end. The first transition at that point whose mean Kane energy is 1 eV or more lies 0.17 eV higher. But absorption is strong just above that gap, so the transition across the least direct gap doesn't describe the edge.", "Up to 9 eV, the mean ε₂, smoothed by 0.1 eV, has peaks of 7.6 at 2.0 eV, 7.9 at 4.4 eV and 4.9 at 8.3 eV.", "Light of 589 nm lies above the direct gap, so the index there is the real part of a complex one, which we haven't tested and which can change fast with the wavelength. The index doesn't rise from 656 nm to 486, where it is 3.56 and 2.46, so it has no Abbe number.", "Sunlight (AM1.5G) offers 24.4 mA/cm² above the band gap of 1.64 eV, of which a film 500 nm thick on a mirror, with no reflection at its front, absorbs 24.3. With only the radiative loss of a perfect absorber with that gap, a film's efficiency would be 30.0%.", "In a magnet one shift for all transitions is crude, and those within an ion's own shell, which colour many such crystals, are missing. With Pa and uranium, spin–orbit coupling could lower the edge by anything from almost nothing to about 1.2 eV, and no value from this spectrum is corrected for that. If p, d or f levels of Pa and uranium form a band edge, spin–orbit coupling mixes them, which can brighten a weak or forbidden transition, though not one that parity forbids. r²SCAN+rVV10 misplaces the f levels of Pa and uranium, so the transitions from or to them are unreliable.", "The remaining notes are on the crystal's structure and ground state.", "Its orders lie further apart than couplings of spins could put them, mostly by their fillings of the 5f orbitals, so the order is in doubt."]}, "run_times": {"this_property": ["HSE06 single point with band energies, 2 runs (40 atoms, 4 k-points, bands at 2 k-points, spin-polarised): 6.9 to 9.1 min each on 32 vCPUs (Intel Xeon).", "PBEsol+U single point, 2 runs (40 atoms, 4 k-points, spin-polarised): 62 to 79 s each on 4 vCPUs (Intel Xeon).", "PBEsol+U search for the lowest filling of the orbitals (40 atoms, 4 k-points, spin-polarised, light settings): 1.9 min on 4 vCPUs (Intel Xeon).", "r²SCAN+rVV10 single point with independent-particle optics, 2 runs (40 atoms, 32 k-points, spin-polarised): 99 s (1 k-point for the optics, 157 empty bands) and 22 min (295 empty bands, k·p interpolation between the k-points) on 16 vCPUs.", "Together these used 15 vCPU-hours."]}}